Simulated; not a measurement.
{"step": "SiCl3F* → SiCl2F* + Cl*", "face": "CoSi₂(111)", "about": "Part of a network of reactions for the thermal atomic layer deposition of CoSi2 on itself. The slab was cut from the crystal at rev-vdW-DF2's lattice (a = 5.349 Å), and is 10.7 Å thick, with its lowest 50% of atoms held and Si outermost. In rev-vdW-DF2 it had the lowest surface energy of 18 endings of 9 low-index faces that aren't polar, each in its smallest cell, at chemical potentials midway between those of the film's equilibria with its two neighbouring solids. In rev-vdW-DF2's tests of this slab with Cl, CO and an adatom, a finer k-mesh than the energies' moved an energy of adsorption by up to 0.02 eV (1.6%), a wider cell (where the site was the same) by 0.01 eV (1.2%), and more held layers by 0.09 eV (7.5%), where the percentages are of those energies' mean size.", "method": "Plane-wave PAW DFT in our DFT code. rev-vdW-DF2 made the structures and vibrations, from starts that learned potentials proposed, and r²SCAN+rVV10, optB88-vdW and RPBE are single points on those structures. optB88-vdW is close kin to rev-vdW-DF2, so their agreement shows little, and RPBE has no dispersion, so it binds large fragments too weakly. A star marks what is adsorbed. Each fragment is alone in its cell on a clean face, where a film that grows is crowded and rough. Energies are electronic, with no zero-point energy unless they say so. The slab is Co36Si72, with its lowest 54 atoms held, in a cell of 1.12 nm² by 30 Å, with a dipole correction. Its k-mesh is 2×2 shifted for structures and 3×3 shifted for energies, which are extrapolated from a Gaussian smearing of 0.2 eV. Each energy had a search for lower electronic states. rev-vdW-DF2's also tested for a magnet, and the other methods have spin only where it found one. Wavenumbers are with the slab held still, so by the reduced mass the stretch of a bond to one of its atoms is too low, by up to about half where that atom is much the lighter. Reactants and products are each at their lowest found, and apart, from runs that aren't among those timed here. For a metal complex that any cycle doses, a whole silane, H2, O2, O3 and N2O, that is only among the forms in which it lands from the gas. Free molecules and solids were relaxed in rev-vdW-DF2 too, in cells and meshes of their own, and each method has one cutoff for them and the slab. Atoms count as bonded within 1.22 times the sum of their covalent radii plus 0.1 Å, and hollows of different stacking aren't told apart.", "search": "The learned potential PET-MAD began 18 scans and 40 guesses with the bonds half made, and refined the lowest, which it also tried at 24 other places. Another learned potential climbed from 32 copies of the lowest tops. DFT tried 4 of the lowest paths, and a lower one may exist. Moves between sites and conformers are taken to be faster than the step. One calculator jumped between all these structures, which is the likely cause of any warning on its trajectory's energy.", "known_errors": ["Against 15 barriers of small molecules on Ru, Rh, Ir and NiAl, derived from measurements (three are those of functionals that match molecular beams, one of them RPBE), the mean absolute error was 0.41 eV (46% of the mean size) in rev-vdW-DF2, 0.50 (55%) in r²SCAN+rVV10, 0.35 (39%) in optB88-vdW and 0.16 (18%) in RPBE. On average rev-vdW-DF2 put the 7 from the gas 0.56 eV (77%) too low, the 5 splittings on the surface 0.29 eV (31%) too low and the 3 recombinations 0.28 eV (22%) too high. In rev-vdW-DF2, 29 differences between them of over 0.2 eV (0.87 on average) were 58% off, and 86% had the right sign. So rev-vdW-DF2 missed our pass mark (0.2 eV and 25%, with differences under 50% off and 85% right in sign). RPBE met it. Trends between faces are barely tested. No measured case had a halogen, a precursor or a large ligand, or was on Mo or a silicide.", "A random 162 steps were searched again on PET-MAD alone, about three times as hard and from another seed. In rev-vdW-DF2 its top was over 0.1 eV lower (about 14% of a typical barrier) in 24, and that much higher in 11. Only 10 of the lower ones were converged saddles that lead to the products, and those were at most 0.5 eV lower.", "As a test of the program alone, VASP made r²SCAN+rVV10 single points on the same structures for 1099 steps of smaller fragments without spin. Its barriers differed from our DFT code's by a mean 0.004 eV (0.6% of their mean size), and by at most 0.03."], "outcome": "The top is a saddle that was converged on DFT's forces, with a negative curvature along its mode. DFT relaxations from its two sides gave the structures before and after it. Those could stop at 0.05 eV/Å, so either may be a shelf and no true minimum.", "top_above_the_reactants_eV": {"rev-vdW-DF2": 1.07, "r²SCAN+rVV10": 1.04, "optB88-vdW": 1.16, "RPBE": 1.34, "range": "0.30 eV, 26% of their mean size (0.12 eV without RPBE)"}, "top_above_the_free_molecule_eV": {"rev-vdW-DF2": 0.68, "r²SCAN+rVV10": 0.63, "optB88-vdW": 0.66, "RPBE": 1.56, "range": "0.93 eV, 105% of their mean size (0.05 eV without RPBE)", "signs": "agree"}, "reaction_energy_eV": {"rev-vdW-DF2": -0.8, "r²SCAN+rVV10": -0.98, "optB88-vdW": -0.66, "RPBE": -0.36, "range": "0.62 eV, 89% of their mean size (0.32 eV without RPBE)", "signs": "agree"}, "rates": {"about": "By transition-state theory, at kT/h over the highest in free energy of the top and the two sides, with no tunnelling, diffusion or count of equivalent paths. Where two fragments meet, a constant is per site, and is to be multiplied by both coverages. The adsorbate's atoms vibrate harmonically on a rigid slab, with imaginary modes and those under 50 cm⁻¹ raised to that, which understates the entropy of what is loosely bound.", "°C": [200, 300, 400], "forward": {"rev-vdW-DF2_zero_point_change_to_the_top_eV": -0.03, "rev-vdW-DF2_prefactor_over_the_top_at_300_°C_per_s": "1.4e+12", "log10_rate_constant_per_s": {"rev-vdW-DF2": [1.0, 3.0, 4.3], "r²SCAN+rVV10": [1.4, 3.3, 4.6], "optB88-vdW": [0.0, 2.2, 3.7], "RPBE": [-1.9, 0.6, 2.3], "range": [3.3, 2.7, 2.3], "range_without_RPBE": [1.4, 1.1, 0.9]}}, "backward": {"rev-vdW-DF2_zero_point_change_to_the_top_eV": -0.01, "rev-vdW-DF2_prefactor_over_the_top_at_300_°C_per_s": "6.2e+12", "log10_rate_constant_per_s": {"rev-vdW-DF2": [-7.1, -3.6, -1.1], "r²SCAN+rVV10": [-8.6, -4.9, -2.2], "optB88-vdW": [-6.6, -3.2, -0.8], "RPBE": [-5.3, -2.2, 0.1], "range": [3.3, 2.7, 2.3], "range_without_RPBE": [2.0, 1.7, 1.4]}}, "from_the_gas": {"about": "Of an ideal gas that is trapped at every collision, and then either leaves or takes this step, on 15 sites a nm².", "collisions_per_site_and_s_at_10_Pa": [6500.0, 5900.0, 5500.0], "log10_chance_per_collision": {"rev-vdW-DF2": [-11.6, -10.1, -9.1], "r²SCAN+rVV10": [-11.0, -9.7, -8.7], "optB88-vdW": [-11.4, -10.0, -8.9], "RPBE": [-20.9, -17.8, -15.6], "range": [9.9, 8.1, 6.9], "range_without_RPBE": [0.6, 0.4, 0.4]}}}, "in_rev-vdW-DF2": {"apart": {"SiCl3F*": "no bond to the slab", "Cl*": "Cl to 1 Co and 1 Si", "SiCl2F*": "Si to 1 Co and 2 Si"}, "along_the_path": {"before": {"eV_against_the_top_on_the_structures_mesh": -1.03, "parting_Si2–Cl3_Å": 2.03, "bonded": "no bond to the slab"}, "top": {"eV_against_the_top_on_the_structures_mesh": 0.0, "parting_Si2–Cl3_Å": 2.23, "bonded": "Si to 1 Si; Cl to 1 Co"}, "after": {"eV_against_the_top_on_the_structures_mesh": -1.44, "parting_Si2–Cl3_Å": 3.39, "bonded": "Si to 1 Si; Cl to 1 Co and 1 Si"}}, "at_the_top": {"bonds_to_the_slab_Å": {"Si2–Si(s)": [2.93], "Cl3–Co(s)": [2.42]}, "own_bonds_Å": {"F1–Si2": 1.6, "Si2–Cl3": 2.23, "Si2–Cl4": 2.06, "Si2–Cl5": 2.06}, "bader_charge_e": -0.22, "bader_charges_e": {"F1": -0.86, "Si2": 2.7, "Cl3": -0.63, "Cl4": -0.71, "Cl5": -0.72}, "work_function_eV": {"clean": 5.15, "with_it": 5.26}, "d_band_centre_of_the_bonded_atoms_when_clean_eV": -1.26, "largest_move_of_a_slab_atom_Å": 0.22, "wavenumbers_cm-1": "115i 21 31 42 66 86 123 181 188 219 240 317 476 531 854", "structure_Å": "F1 0.00 0.00 2.63; Si2 -0.91 -1.29 2.86; Cl3 -2.91 -0.94 1.95; Cl4 -1.63 -1.04 4.78; Cl5 0.20 -3.01 3.07; Si(s) -0.91 -1.90 0.00; Co(s) -2.92 -0.75 -0.46"}}, "notes": ["SiCl3F* is taken as it lands from the gas, with no full bond from its Si to the slab. A form with one may be much lower, and may be the one in which it lands on another face.", "In RPBE the reactant lies above the free molecule at this structure, so that method's rates here mean little."], "run_times": ["a search for a fragment's poses with the learned potential PET-MAD (113 atoms): 621 s on 16 vCPUs (AMD EPYC).", "a search for a step's saddles with the learned potential PET-MAD (113 atoms): 2,056 s on 16 vCPUs (AMD EPYC).", "rev-vdW-DF2 search for a saddle and its ends in our DFT code, with the learned potential PET-MAD choosing the steps, 2 runs (113 atoms): 466 to 1,171 s each on 16 vCPUs (AMD EPYC, Intel Xeon).", "rev-vdW-DF2 relaxation of a slab in our DFT code (108 atoms): 32 s on 16 vCPUs (AMD EPYC).", "rev-vdW-DF2 single point on a slab in our DFT code, with a search for lower electronic states, 3 runs (108 to 113 atoms): 27 to 418 s each on 16 vCPUs (AMD EPYC).", "r²SCAN+rVV10 single point on a slab in our DFT code, with a search for lower electronic states, 2 runs (108 to 113 atoms): 159 to 194 s each on 16 vCPUs (AMD EPYC).", "optB88-vdW single point on a slab in our DFT code, with a search for lower electronic states, 2 runs (108 to 113 atoms): 43 to 60 s each on 16 vCPUs (AMD EPYC).", "RPBE single point on a slab in our DFT code, with a search for lower electronic states, 2 runs (108 to 113 atoms): 38 to 74 s each on 16 vCPUs (AMD EPYC, Intel Xeon).", "searches for saddles and their ends with a learned potential, and not DFT (113 atoms): 7 s on one shared H100.", "rev-vdW-DF2 force constants of an adsorbate by finite differences in our DFT code (113 atoms): 1,442 s on 16 vCPUs (Intel Xeon)."]}